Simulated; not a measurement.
{"formula": "Na2Mn(CO3)(SO4)", "space_group": "P2_1/m", "property": "altermagnetism and spin splitting", "method": {"name": "r²SCAN+U (U = 1.7 eV on Mn)", "program": "dft", "known_error": "Its classing of a given order agreed with a second analysis for all 137 antiferromagnets in our tests, so it is as sure as the calculated order and structure."}, "notes": ["In the calculated order, spins are opposed in half of the Mn–Mn pairs at 4.84 Å and in half at 5.03 Å. The real crystal's pattern can be another.", "The remaining notes are on the crystal's structure and ground state.", "In our tests on oxides of divalent Mn or Ni, the gap in r²SCAN with a U was mostly too narrow, by up to 1.8 eV.", "r²SCAN+U can choose the wrong magnetic order, or give one to a crystal that really has none."], "structure": {"cell": {"a": 5.249, "b": 6.769, "c": 9.026, "beta": 91.18}, "sites": [["Na", "4f", 0.2308, 0.0065, 0.2945], ["Mn", "2e", 0.7721, 0.25, 0.1359], ["C", "2e", 0.7243, 0.25, 0.419], ["S", "2e", 0.2738, 0.25, 0.9219], ["O", "2e", 0.1811, 0.25, 0.0766], ["O", "2e", 0.5338, 0.25, 0.3228], ["O", "2e", 0.5589, 0.25, 0.9276], ["O", "2e", 0.6889, 0.25, 0.5562], ["O", "2e", 0.9486, 0.25, 0.3615], ["O", "4f", 0.1798, 0.0727, 0.8434]], "relaxed_in": "r²SCAN+U (U = 1.7 eV on Mn)", "starting_structure": "a calculated one from the Materials Project"}, "values": {"is_altermagnet": false, "largest_spin_moment_within_a_sphere_μB": 4.22}, "ground_state": {"method": "r²SCAN+U", "program": "dft", "energy_above_hull_meV_per_atom": 56, "magnetic_order": "antiferromagnetic"}, "notes_on_the_results": {"notes": ["It isn't an altermagnet, since a translation takes one spin's atoms to the other's, which makes the two spins' bands the same at every k-point. None of the orders that were searched is one."]}}